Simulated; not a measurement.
{"fragment": "SiH3CH3", "formula": "SiCH6", "face": "ZrSi₂(021)", "about": "Part of a network of reactions for the thermal atomic layer deposition of ZrSi2 on itself. The slab was cut from the crystal at rev-vdW-DF2's lattice (a = 3.698, b = 14.789, c = 3.674 Å), and is 8.9 Å thick, with its lowest 56% of atoms held and Si outermost. In rev-vdW-DF2 it had the lowest surface energy, by only 2.8%, of 36 endings of 9 low-index faces that aren't polar, each in its smallest cell, at chemical potentials midway between those of the film's equilibria with its two neighbouring solids. In rev-vdW-DF2's tests of this slab with Cl, CO and an adatom, a finer k-mesh than the energies' moved an energy of adsorption by up to 0.02 eV (1.3%), a wider cell (where the site was the same) by 0.03 eV (2.3%), and more held layers by 0.10 eV (7.1%), where the percentages are of those energies' mean size. By rev-vdW-DF2's static energies this ending would take up more Si even at the film's Si-poor limit, so a lone fragment here binds to a face that would probably be partly covered.", "method": "Plane-wave PAW DFT. rev-vdW-DF2 made the structures and vibrations, from starts that learned potentials proposed, and r²SCAN+rVV10, optB88-vdW and RPBE are single points on those structures. optB88-vdW is close kin to rev-vdW-DF2, so their agreement shows little, and RPBE has no dispersion, so it binds large fragments too weakly. A star marks what is adsorbed. Each fragment is alone in its cell on a clean face, where a film that grows is crowded and rough. Energies are electronic, with no zero-point energy unless they say so. The slab is Zr18Si36, with its lowest 30 atoms held, in a cell of 0.92 nm² by 27.5 Å, with a dipole correction. Its k-mesh is 2×2 shifted for structures and 3×3 for energies, which are extrapolated from a Gaussian smearing of 0.2 eV. Each energy had a search for lower electronic states. rev-vdW-DF2's also tested for a magnet, and the other methods have spin only where it found one. Free molecules and solids were relaxed in rev-vdW-DF2 too, in cells and meshes of their own, and each method has one cutoff for them and the slab. Atoms count as bonded within 1.22 times the sum of their covalent radii plus 0.1 Å, and hollows of different stacking aren't told apart. Wavenumbers are with the slab held still, so by the reduced mass the stretch of a bond to one of its atoms is too low, by up to about half where that atom is much the lighter.", "search": "The learned potential PET-MAD relaxed 40 starts, which were made by bringing the free molecule down onto the face, so a form that lies behind a barrier isn't among them. It then tried 16 changes to the lowest. Another learned potential relaxed 96 more starts. DFT relaxed 5 of the proposed structures.", "known_errors": ["Against 9 binding energies of H, O and small molecules on Ru, Rh and Ir, derived from measurements, the mean absolute error was 0.33 eV (29% of the mean size) in rev-vdW-DF2, 0.49 (43%) in r²SCAN+rVV10, 0.33 (29%) in optB88-vdW and 0.29 (25%) in RPBE. In rev-vdW-DF2, all of them were too strong. RPBE's error is mostly that of NH₃ and two alkanes, which it binds too weakly or not at all. In rev-vdW-DF2, 7 differences between them of over 0.2 eV (0.61 on average) were 25% off, and 100% had the right sign. So rev-vdW-DF2 missed our pass mark (0.2 eV and 25%, with differences under 50% off and 85% right in sign). Trends between faces are barely tested. No measured case had a halogen, a precursor or a large ligand, or was on Mo or a compound.", "A random 75 early fragments were searched again, about three times as hard and from another seed. In rev-vdW-DF2 that found a state over 0.1 eV lower (3% of a mean formation energy) in 6 of them, by at most 0.8 eV. The larger ones among them had had about 50 to 65 starts on PET-MAD, where later ones have 112."], "adsorption_energy_eV": {"reaction": "SiH3CH3(g) → SiH3CH3*", "rev-vdW-DF2": -0.47, "r²SCAN+rVV10": -0.47, "optB88-vdW": -0.5, "RPBE": 0.13, "range": "0.63 eV, 161% of their mean size (0.03 eV without RPBE)", "signs": "differ, but only by RPBE's"}, "formation_energy_eV": {"reaction": "CH4(g) + SiH4(g) → SiH3CH3* + H2(g)", "rev-vdW-DF2": -0.22, "r²SCAN+rVV10": -0.21, "optB88-vdW": -0.26, "RPBE": 0.45, "range": "0.71 eV, 249% of their mean size (0.05 eV without RPBE)", "signs": "differ, but only by RPBE's"}, "desorption": {"about": "Whole, by detailed balance with an ideal gas, assuming that every collision sticks with no barrier, on 15 sites a nm². It may react sooner. The adsorbate's atoms vibrate harmonically on a rigid slab, with imaginary modes and those under 50 cm⁻¹ raised to that, which understates the entropy of what is loosely bound.", "°C": [200, 300, 400], "rev-vdW-DF2_zero_point_change_on_adsorbing_eV": 0.02, "free_energy_of_adsorption_at_10_Pa_eV": {"rev-vdW-DF2": [0.66, 0.88, 1.09], "r²SCAN+rVV10": [0.65, 0.88, 1.09], "optB88-vdW": [0.62, 0.84, 1.06]}, "log10_rate_constant_per_s": {"rev-vdW-DF2": [11.1, 11.7, 12.2], "r²SCAN+rVV10": [11.0, 11.7, 12.2], "optB88-vdW": [10.7, 11.5, 12.0], "range": [0.4, 0.2, 0.2]}, "unbound_at_this_structure_or_too_weakly_bound_for_a_rate_in": ["RPBE"]}, "in_rev-vdW-DF2": {"bonded": "H to 1 Zr", "bonds_to_the_slab_Å": {"H6–Zr(s)": [2.11]}, "own_bonds_Å": {"C1–H2": 1.1, "C1–H3": 1.1, "C1–H4": 1.1, "C1–Si5": 1.87, "Si5–H6": 1.53, "Si5–H7": 1.49, "Si5–H8": 1.5}, "bader_charge_e": -0.04, "bader_charges_e": {"C1": -0.74, "H2": 0.03, "H3": 0.02, "H4": 0.03, "Si5": 2.64, "H6": -0.7, "H7": -0.67, "H8": -0.65}, "work_function_eV": {"clean": 4.95, "with_it": 4.4}, "d_band_centre_of_the_bonded_atoms_when_clean_eV": 1.31, "largest_move_of_a_slab_atom_Å": 0.11, "wavenumbers_cm-1": "37 47 82 95 123 144 394 478 528 685 780 834 849 899 948 1241 1398 1404 2019 2133 2181 2945 3022 3027", "poses_and_their_eV_above_it_on_the_structures_mesh": [["H to 1 Zr", 0.0], ["H to 1 Zr", 0.04]], "structure_Å": "C1 0.00 0.00 3.06; H2 0.01 1.09 3.17; H3 0.15 -0.45 4.05; H4 0.84 -0.29 2.41; Si5 -1.64 -0.56 2.35; H6 -1.95 0.28 1.12; H7 -1.71 -2.02 2.06; H8 -2.77 -0.17 3.25; Zr(s) -2.02 0.12 -0.98"}, "run_times": ["a search for a fragment's poses with the learned potential PET-MAD (62 atoms): 259 s on 16 vCPUs (Intel Xeon).", "relaxations with a learned potential, and not DFT (62 atoms): 15 s on one shared H100.", "rev-vdW-DF2 relaxation of a slab, 6 runs (54 to 62 atoms): 18 to 186 s each on 16 vCPUs (AMD EPYC, Intel Xeon).", "rev-vdW-DF2 single point on a slab, with a search for lower electronic states, 3 runs (54 to 62 atoms): 10 to 330 s each on 16 vCPUs (AMD EPYC, Intel Xeon).", "r²SCAN+rVV10 single point on a slab, with a search for lower electronic states, 2 runs (54 to 62 atoms): 65 to 227 s each on 16 vCPUs (AMD EPYC, Intel Xeon).", "optB88-vdW single point on a slab, with a search for lower electronic states, 2 runs (54 to 62 atoms): 41 to 75 s each on 16 vCPUs (Intel Xeon).", "RPBE single point on a slab, with a search for lower electronic states, 2 runs (54 to 62 atoms): 42 to 80 s each on 16 vCPUs (Intel Xeon).", "rev-vdW-DF2 force constants of an adsorbate by finite differences in the DFT code, 2 runs (62 atoms): 158 to 207 s each on 16 vCPUs (AMD EPYC)."]}